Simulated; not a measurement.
{"formula": "Ir3Si5", "space_group": "P2_1/c", "property": "vacancy", "of": {"defect": "Si vacancy", "site": ["Si", "4e", 0.3507, 0.5627, 0.5086], "charge": 0}, "method": {"name": "r²SCAN supercell, relaxed in a fixed cell", "program": "dft", "known_error": "In 25 pure metals the vacancy's energy was 0.3 eV from the measured one on average and up to 1.1 eV off, and five vacancies other than O's in compounds with a gap were 0.2 to 1.1 eV too low; no alloy or metallic compound was checked, and of magnetic compounds only two oxides, whose O vacancies were 0.3 and 0.9 eV too high."}, "notes": ["It is in a supercell of 128 atoms that repeats every 11.6 Å.", "In the compound the chemical potential of Si is at most its element's, and wherever it is lower, the vacancy costs less by as much.", "Only the neutral defect was calculated, though in a crystal with a gap a charged one may cost less.", "An element's sites are numbered in the order in which the structure lists them.", "The values leave out spin–orbit coupling.", "The remaining notes are on the crystal's structure and ground state.", "In an intermetallic compound, boride, carbide or silicide of a transition metal, the gap in r²SCAN can be too wide as well as too narrow."], "structure": {"cell": {"a": 6.427, "b": 14.223, "c": 11.563, "beta": 116.51}, "sites": [["Ir", "4e", 0.0491, 0.2475, 0.2557], ["Ir", "4e", 0.0801, 0.5432, 0.2725], ["Ir", "4e", 0.2332, 0.6642, 0.9941], ["Ir", "4e", 0.236, 0.6662, 0.6329], ["Ir", "4e", 0.4283, 0.0983, 0.1111], ["Ir", "4e", 0.4324, 0.0933, 0.6033], ["Si", "4e", 0.0482, 0.1495, 0.0912], ["Si", "4e", 0.0732, 0.1573, 0.4316], ["Si", "4e", 0.1339, 0.1094, 0.6716], ["Si", "4e", 0.1387, 0.1133, 0.8912], ["Si", "4e", 0.2569, 0.5105, 0.924], ["Si", "4e", 0.2587, 0.5123, 0.7052], ["Si", "4e", 0.328, 0.5566, 0.165], ["Si", "4e", 0.3507, 0.5627, 0.5086], ["Si", "4e", 0.3827, 0.7482, 0.8562], ["Si", "4e", 0.4473, 0.2197, 0.3066]], "relaxed_in": "r²SCAN", "starting_structure": "a calculated one from the Materials Project"}, "values": {"formation_energy_with_its_atom_put_in_its_element_eV": 2.63, "the_same_with_no_atom_moved_eV": 3.13, "element_as": "Si (space group Fd-3m)", "change_of_net_moment_muB": 0.0}, "ground_state": {"method": "r²SCAN", "program": "dft", "energy_above_hull_meV_per_atom": 0, "magnetic_order": "none"}, "notes_on_the_results": {"notes": ["Of the sites that DFT relaxed, the cheapest is Si8.", "Relaxing moves the nearest atoms: 4 Ir by 0.04 to 0.16 Å outwards; 3 Si by 0.10 Å inwards on average.", "The crystal's gap in r²SCAN is 1.09 eV, and the vacancy leaves 4.0 empty states in it, about 0.3 eV above the valence band. Its filled levels lie in the valence band or near it, so any electrons that it frees lie that low, which doesn't rule out a deep donor.", "A learned potential (PET-OMat) gave DFT its first guesses. It also pushed the atoms around this vacancy to look for other minima, and found two low ones. None of those led DFT to a clearly lower form. Also relaxed: Si3, 0.06 eV higher (its largest move is Si's 0.20 Å); Si7, 0.08 eV higher (its largest move is Si's 0.13 Å); Si6, 0.14 eV higher (its largest move is Si's 0.16 Å); Si5, 0.19 eV higher; Si1 from a pushed guess, 0.23 eV higher; Si8 from a pushed guess, 0.23 eV higher; Si10 from its first guess, 0.28 eV higher; Si4, 0.31 eV higher; Si2, 0.51 eV higher; Si1 from its first guess, 0.59 eV higher; Si8 from another pushed guess, 0.65 eV higher; Si10 from a pushed guess, 0.80 eV higher. A further site was relaxed only with that potential, which can't rule out Si9."]}, "run_times": {"this_property": ["The learned potential PET-OMat, relaxations of a supercell with a vacancy (127 atoms, 10 defect positions): 9.3 min on 16 vCPUs (AMD EPYC).", "r²SCAN relaxation in a fixed cell, 15 runs (4 k-points): from 67 s (127 atoms, 6 steps) to 2.2 min (127 atoms, 11 steps) on 16 vCPUs (AMD EPYC), summing to 22 min.", "r²SCAN single point, 43 runs: from 17 s (64 atoms, 8 k-points) to 2.8 min (127 atoms, 4 k-points, spin-polarised) on 16 vCPUs (AMD EPYC), summing to 62 min.", "Together these used 25 vCPU-hours.", "Its runs, timed or not, include those on the perfect crystal, but not any shared ones behind its element's energy."]}}